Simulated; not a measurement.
{"formula": "YTa2Pd9", "space_group": "P4/mmm", "property": "orbital make-up of the electronic states", "method": {"name": "r²SCAN, with Löwdin's projections of the states", "program": "our DFT code", "known_error": "In our tests on 61 crystals, our DFT code and VASP agreed within 0.05 eV on a centre and 1 point on a share nine times in ten, but another choice of orbitals often changes a share by 10 to 60% of itself, and typically moves a centre by 0.1 eV, or by 0.3 for an early metal's d and 0.7 for a metal's p."}, "notes": ["Our DFT code projects the states on free atoms' orbitals, made orthogonal by Löwdin's method, and our own script averages over energy, so counts and shares are approximate.", "A shell's centre is the mean energy of the middle 80% of its filled states, over all its element's atoms, and its marks are the means around their 10% and 90% points. Its count includes its share of the bonds, so a formally empty shell has one too.", "Energies are from the Fermi level, and states are counted down to −12 eV, or −17 for Y 4d and Ta 5d. A shell may have gaps between its marks, so its centre is a mean and needn't be a level. Weight in a distant band can pull a mark far out, and the centre too.", "Densities of states are of both spins, and are converged to about 5%, except beside narrow peaks and in dips. Those at the Fermi level are averaged over about 0.1 eV, so beside a steep edge they take in its tail.", "The rest of the states lies in shells that aren't named, such as most elements' outer s, or in no orbital, as between the atoms. Most metals' empty p shells aren't projected on, so their neighbours' counts and shares take in part of that weight.", "The d shell of Y is wide enough to take in part of the neighbours' states, so its weight in the filled states and at the Fermi level can be too high.", "These states are calculated without spin–orbit coupling, which would split Ta 5d."], "caution": "The crystal's structure or ground state is in some doubt; see the notes after the results.", "structure": {"cell": {"a": 3.979, "c": 12.014}, "sites": [["Y", "1a", 0, 0, 0], ["Ta", "2g", 0, 0, 0.3334], ["Pd", "1c", 0.5, 0.5, 0], ["Pd", "2e", 0, 0.5, 0.5], ["Pd", "2h", 0.5, 0.5, 0.3409], ["Pd", "4i", 0, 0.5, 0.1798]], "relaxed_in": "r²SCAN", "starting_structure": "a calculated one from the Alexandria database"}, "values": {"filled_shells": {"Y 4d": {"electrons_per_atom": 2.0, "centre_eV": -3.87, "lower_mark_eV": -5.9, "upper_mark_eV": -1.6}, "Ta 5d": {"electrons_per_atom": 3.7, "centre_eV": -3.95, "lower_mark_eV": -6.3, "upper_mark_eV": -0.7}, "Pd 4d": {"electrons_per_atom": 9.2, "centre_eV": -4.14, "lower_mark_eV": -6.0, "upper_mark_eV": -2.3}}, "states_at_the_fermi_level_per_eV_per_atom": 0.83, "mean_states_per_eV_per_atom_in_ranges_from_the_fermi_level": {"−1.5 to 0 eV": 0.19, "−0.3 to 0 eV": 0.35, "0 to 0.3 eV": 1.29, "0 to 1.5 eV": 1.07}, "shares_at_the_fermi_level_percent": {"Ta 5d": 55, "Pd 4d": 24, "Y 4d": 2, "the rest": 19}, "states_at_the_fermi_level_per_eV_per_atom_of_its_element": {"Y 4d": 0.16, "Ta 5d": 2.75, "Pd 4d": 0.27}}, "ground_state": {"method": "r²SCAN", "program": "our DFT code", "energy_above_hull_meV_per_atom": 77, "magnetic_order": "ferromagnetic", "kind_of_order_is_decided_in_this_method": false}, "notes_on_the_results": {"notes": ["Within 1.5 eV of the Fermi level the density of states, per eV and atom and averaged over about 0.1 eV, is highest (1.37) at +0.25 eV. It stays above half of that from −0.08 to +1.48 eV. Within 1.5 eV of the Fermi level it is lowest (0.056) at −0.50 eV.", "The remaining notes are on the crystal's structure and ground state.", "The magnetic order is undecided, since the lowest states are too close to rank with confidence. DFT often gives a metal weak moments that the real one lacks, so this one's may not be real."]}, "run_times": {"this_property": ["Our DFT code, r²SCAN single point with density of states (12 atoms, 243 k-points, 1,734-point k-mesh for the density of states, spin-polarised): 60 s on 16 vCPUs (Intel Xeon)."]}}